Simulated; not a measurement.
{"formula": "DyGaO3", "space_group": "Pnma", "property": "band gap under pressure", "method": {"name": "r²SCAN, from cells of slightly less and more volume with the shape and atoms relaxed, at 0 K", "program": "our DFT code", "known_error": "In our tests of r²SCAN on nine mostly stiff crystals without moments, the gap's dE/d ln V was on average 1.0 eV from the measured one and its dE/dP 7 meV per GPa, though a soft crystal's error per GPa can be many times that; none of those tests used our PAW files with 4f in the core."}, "notes": ["With 4f held in the core, the band edges are those of the other electrons, and the real crystal may have a 4f level between them.", "The remaining notes are on the crystal's structure and ground state.", "Dy is calculated as trivalent, with its 4f electrons held in the core, so their moment and levels are left out. Its PAW file is pslibrary's, regenerated with an added f projector that was set by agreement with VASP.", "The gap in r²SCAN is usually too narrow, but the 4f levels that are left out, above all Pr's and Tb's, can really lie inside a wide gap, and make the real one narrower still."], "structure": {"cell": {"a": 5.532, "b": 7.537, "c": 5.244}, "sites": [["Dy", "4c", 0.0678, 0.25, 0.4814], ["Ga", "4a", 0, 0, 0], ["O", "4c", 0.4657, 0.25, 0.6061], ["O", "8d", 0.1969, 0.5545, 0.6953]], "relaxed_in": "r²SCAN", "starting_structure": "a calculated one from the Materials Project"}, "values": {"gap_slope_with_pressure_meV_per_GPa": 58.8, "gap_slope_with_log_volume_eV": -12.0, "least_direct_gap_slope_with_log_volume_eV": -12.0, "hydrostatic_bulk_modulus_GPa": 205}, "ground_state": {"method": "r²SCAN", "program": "our DFT code", "energy_above_hull_meV_per_atom": 25, "band_gap_eV": 4.78, "magnetic_order_without_4f_moments": "none"}, "notes_on_the_results": {"notes": ["With 2% less and more volume (steps of 0.02 in ln V), and the shape and atoms relaxed, the pressure changes by +4.28 and −3.90 GPa, which is a bulk modulus of 205 GPa. Each 1% of volume changes a by 0.32%, b by 0.36% and c by 0.33%.", "The r²SCAN gap changes by +244 meV when squeezed and by −237 meV when stretched, so dE/d ln V is −12.03 eV and dE/dP is 58.8 meV per GPa.", "The gap stays direct, so the least direct gap has nearly the same slope."]}, "run_times": {"this_property": ["Our DFT code, r²SCAN relaxation in a fixed cell, 8 runs (20 atoms, 200 k-points): from 14 s (1 step) to 23 s (4 steps) on 16 vCPUs (AMD EPYC), summing to 2.4 min.", "Our DFT code, r²SCAN single point with band energies (20 atoms, 54 k-points, bands at 42 k-points): 17 s on 4 vCPUs (AMD EPYC).", "Our DFT code, r²SCAN single point with band energies, 2 runs (20 atoms, 54 k-points, bands at 54 k-points): 7 to 8 s each on 16 vCPUs (AMD EPYC).", "Together these used 44 vCPU-minutes."]}}